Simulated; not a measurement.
{"formula": "FeTi4S8", "space_group": "C2/m", "property": "vacancy", "of": {"defect": "Fe vacancy", "charge": 0}, "method": {"name": "r²SCAN supercell, relaxed in a fixed cell", "program": "dft", "known_error": "In 25 pure metals the vacancy's energy was 0.3 eV from the measured one on average and up to 1.1 eV off; no alloy or metallic compound was checked, and of magnetic compounds only two oxides, whose O vacancies were 0.3 and 0.9 eV too high."}, "notes": ["It is in a ferromagnetic supercell of 52 atoms that repeats every 10.7 Å.", "In the compound the chemical potential of Fe is at most its element's, and wherever it is lower, the vacancy costs less by as much.", "The remaining notes are on the crystal's structure and ground state.", "Without a U, r²SCAN can turn an insulating sulfide or selenide with moments into a metal, as r²SCAN did GaV₄S₈ in our tests, though most such metals had no gap in HSE06 either.", "r²SCAN can give a metal moments that are too large, or that the real one lacks, and can choose the wrong order."], "structure": {"cell": {"a": 11.51, "b": 6.867, "c": 8.221, "beta": 133.82}, "sites": [["Fe", "2a", 0, 0, 0], ["Ti", "4h", 0, 0.2598, 0.5], ["Ti", "4i", 0.2551, 0, 0.0065], ["S", "4i", 0.0356, 0, 0.331], ["S", "4i", 0.459, 0, 0.6675], ["S", "8j", 0.2091, 0.2481, 0.1684]], "relaxed_in": "r²SCAN", "starting_structure": "a calculated one from the Materials Project"}, "values": {"formation_energy_with_its_atom_put_in_its_element_eV": 0.55, "the_same_with_no_atom_moved_eV": 0.7, "element_as": "ferromagnetic bcc Fe (space group Im-3m)", "change_of_net_moment_muB": -2.0}, "ground_state": {"method": "r²SCAN", "program": "dft", "energy_above_hull_meV_per_atom": 0, "magnetic_order": "ferromagnetic"}, "notes_on_the_results": {"notes": ["Relaxing moves the nearest atoms: 6 S by 0.02 Å outwards; 2 Ti by 0.04 Å inwards.", "A learned potential (PET-OMat) gave DFT its first guess, and found no other low minimum by pushing the atoms around this vacancy."]}, "run_times": {"this_property": ["The learned potential PET-OMat, relaxations of a supercell with a vacancy (51 atoms, 1 defect position): 20 s on 16 vCPUs (AMD EPYC).", "r²SCAN relaxation in a fixed cell, 2 runs (16 k-points, spin-polarised): 35 s (51 atoms, 4 steps) and 83 s (52 atoms, 7 steps) on 16 vCPUs (AMD EPYC).", "r²SCAN single point, 3 runs (spin-polarised): from 38 s (51 atoms, 16 k-points) to 4.4 min (51 atoms, 180 k-points) on 16 vCPUs (AMD EPYC), summing to 8.2 min.", "r²SCAN single point (13 atoms, 4×4×4 k-mesh, spin-polarised): 44 s on 4 vCPUs (Intel Xeon).", "Together these used 2.9 vCPU-hours.", "Its runs, timed or not, include those on the perfect crystal, but not any shared ones behind its element's energy."]}}